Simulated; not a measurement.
{"formula": "Mg2SeS", "space_group": "P3m1", "property": "lattice thermal conductivity", "of": {"temperature_K": 300}, "method": {"name": "the phonons' Boltzmann equation with three-phonon, four-phonon and isotope scattering, and wave-like tunnelling between branches, on forces from r²SCAN", "program": "The DFT code, phono3py 4.13 and FourPhonon 1.3, with our own scripts for the force constants", "known_error": "In our test of r²SCAN near 300 K on 44 crystals that are bonded in three dimensions, it lay typically 13% above single crystals' measured values and 50% above polycrystals', and one in ten was off by a factor of 2."}, "notes": ["Se and S are ordered here on sites with like surroundings, over which a real sample may mix them at random. The conductivity is the ordered model's. Scattering by disorder is left out, so the disordered alloy's may be several times lower, above all where it mixes unlike masses.", "The conductivity is a mean over directions, for the perfect lattice as it is at 0 K, whether or not that survives to this temperature.", "The force constants were fitted to the forces in 150 randomly displaced supercells, with Born charges found by perturbation theory with r²SCAN.", "The strongest bonds set the cubic forces' share, which says little of a loosely held atom.", "The carriers' medians are weighted by the heat that each mode carries, and that of the free path needn't be the product of the other two. These medians follow whichever modes still carry the heat, so more scattering can raise them.", "Branches are counted from the lowest at each wavevector.", "The phonons' mesh has 3,971 wavevectors, and a listed mode's share of the heat is that of all its equivalent wavevectors together. The modes nearest Γ also stand for the longer waves that the mesh misses, so their shares, and those of the lowest frequencies, depend on the mesh.", "The grains' walls are taken to scatter every phonon. The values by axis within one grain have the bulk crystal's tunnelling.", "An element's sites are numbered in the order in which the structure lists them.", "Wavevectors q are in the reciprocal axes of the conventional cell.", "The remaining notes are on the crystal's structure and ground state.", "The gap in r²SCAN is typically 20 to 30% too narrow, by our tests."], "structure": {"cell": {"a": 4.123, "c": 6.64}, "sites": [["Mg", "1a", 0, 0, 0], ["Mg", "1b", "1/3", "2/3", 0.4769], ["Se", "1a", 0, 0, 0.6111], ["S", "1b", "1/3", "2/3", 0.1073]], "relaxed_in": "r²SCAN", "starting_structure": "a calculated one from the Open Quantum Materials Database"}, "values": {"conductivity_W_per_m_K": 19, "conductivity_by_axis_W_per_m_K": {"a": 21, "b": 21, "c": 15}, "isotopically_pure_conductivity_W_per_m_K": 21, "conductivity_in_100_nm_grains_W_per_m_K": 10, "conductivity_by_axis_within_one_100_nm_grain_W_per_m_K": {"a": 12, "b": 12, "c": 7.3}, "frequency_below_which_heat_is_carried_in_100_nm_grains_cm-1": {"50%": 85, "90%": 156}, "percent_of_heat_by_the_lowest_three_branches_in_100_nm_grains": 65, "lattice_thermal_diffusivity_mm2_per_s": 13, "isochoric_heat_capacity_MJ_per_m3_K": 1.52, "heat_carriers": {"median_free_path_nm": 78, "median_speed_km_per_s": 2.5, "median_lifetime_ps": 31, "percent_of_heat_capacity_that_carries_half_the_heat": 3.4}, "frequency_below_which_heat_is_carried_cm-1": {"50%": 63, "90%": 135}, "percent_of_heat_by_frequency_cm-1": {"0 to 20": 10, "20 to 40": 19, "40 to 60": 19, "60 to 80": 17, "80 to 100": 13, "100 to 120": 9, "120 to 140": 5, "140 to 160": 4, "160 to 180": 2, "over 180": 4}, "percent_of_heat_by_branch": {"1": 25, "2": 30, "3": 22, "4": 10, "5": 9, "6": 2, "7 to 12": 2}, "modes_that_carry_the_most_heat": [{"branch": 3, "at": "q = (1/19, 0, 0)", "equivalent_wavevectors": 6, "frequency_cm-1": 27, "speed_km_per_s": 5.4, "lifetime_ps": 210, "percent_of_heat": 3.8}, {"branch": 2, "at": "q = (1/19, 0, 0)", "equivalent_wavevectors": 6, "frequency_cm-1": 13, "speed_km_per_s": 2.5, "lifetime_ps": 480, "percent_of_heat": 1.9}, {"branch": 1, "at": "q = (1/19, 0, 0)", "equivalent_wavevectors": 6, "frequency_cm-1": 13, "speed_km_per_s": 2.6, "lifetime_ps": 410, "percent_of_heat": 1.7}, {"branch": 2, "at": "q = (1/19, 0, 1/11)", "equivalent_wavevectors": 6, "frequency_cm-1": 19, "speed_km_per_s": 3.2, "lifetime_ps": 260, "percent_of_heat": 1.5}, {"branch": 3, "at": "q = (0, 1/19, 1/11)", "equivalent_wavevectors": 6, "frequency_cm-1": 36, "speed_km_per_s": 5.2, "lifetime_ps": 100, "percent_of_heat": 1.5}, {"branch": 3, "at": "q = (1/19, 0, 1/11)", "equivalent_wavevectors": 6, "frequency_cm-1": 35, "speed_km_per_s": 5.1, "lifetime_ps": 94, "percent_of_heat": 1.3}, {"branch": 3, "at": "q = (0, 0, 1/11)", "equivalent_wavevectors": 2, "frequency_cm-1": 26, "speed_km_per_s": 5.7, "lifetime_ps": 180, "percent_of_heat": 1.3}, {"branch": 2, "at": "q = (0, 1/19, 1/11)", "equivalent_wavevectors": 6, "frequency_cm-1": 18, "speed_km_per_s": 3.3, "lifetime_ps": 210, "percent_of_heat": 1.2}], "heat_capacity_weighted_anharmonic_linewidth_percent_of_frequency": 0.74, "cubic_forces_at_classical_thermal_displacements_percent_of_harmonic": 21, "four_phonon_percent_of_heat_carrying_phonons_scattering": 12, "tunnelling_percent_of_conductivity": 0}, "ground_state": {"method": "r²SCAN", "program": "dft", "energy_above_hull_meV_per_atom": 21, "magnetic_order": "none"}, "notes_on_the_results": {"notes": ["The conductivity would be 15% higher without four-phonon scattering, and 5% lower in the relaxation-time approximation.", "Our own correction for the longest sound waves, which phono3py's mesh samples poorly, gives 7% of the conductivity.", "By the fitted force constants, the lowest optical mode at Γ is 76 cm⁻¹, moving the atoms mostly perpendicular to c, with 37% of its kinetic energy on Mg (29% on Mg1), 35% on S and 28% on Se; and the lowest mode of the waves that double the cell, at A, is 47 cm⁻¹, moving the atoms mostly perpendicular to c, with 74% of its kinetic energy on Se and 24% on Mg (22% on Mg2).", "A separate calculation of its harmonic spectrum, by frozen waves, found no imaginary mode at its own wavevectors."]}, "run_times": {"this_property": ["Drawing of randomly displaced supercells: 2 s on 4 vCPUs (AMD EPYC).", "r²SCAN single point, 24 runs: from 10 s (32 atoms, 12 k-points) to 48 s (32 atoms, 36 k-points) on 16 vCPUs, summing to 6.5 min.", "r²SCAN single point, 130 runs: from 9 s (16 atoms, 16 k-points) to 38 s (28 atoms, 12 k-points) on 4 vCPUs (AMD EPYC), summing to 41 min.", "r²SCAN DFPT permittivity and Born charges with their ground state (4 atoms, 144 k-points, further k-points of its own for the field's response): 18 s on 4 vCPUs (AMD EPYC).", "phono3py and FourPhonon, phonon Boltzmann transport with three-phonon scattering and randomly sampled four-phonon processes, after a fit of force constants to given forces (4 atoms, 3,971 three-phonon q-points): 3.9 min on 16 vCPUs (AMD EPYC).", "Together these used 5.5 vCPU-hours."]}}